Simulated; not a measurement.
{"series": "Thermal ALD on Cu(111) with Zn(C2H5)2", "what_changes": "the metal's precursor", "about": "These values are gathered from the members' own records, and the series may have further members that aren't given here. A pair of members is compared in the methods that have both. The methods disagree on it if two put it in opposite orders, each by more than any stated margin, and it's otherwise too close to tell if one is within that margin. Signs are counted likewise. A percentage is null where the mean size is within the margin. Agreement between methods doesn't show that they're right.", "quantities": [{"quantity": "the lowest temperature at which the film grows, limited or not, in K", "methods_and_checks": ["Our own mean-field simulations of thermal ALD on one face of the film, every 25 °C from 50 to 650 °C, with rate constants from plane-wave DFT: rev-vdW-DF2's structures and vibrations, and each functional's single points. Doses are 10 Pa of the precursor for 2 s and 100 Pa of each co-reactant for 10 s. optB88-vdW is close kin to rev-vdW-DF2, and RPBE has no dispersion, which can give a molecule a false barrier to landing. The model has only the film's own surface and buries free carbon only where a quantity says so, so it can miss the decomposition that ends a real window. It assumes that by-products never return, so that an uphill cycle can run, that a dose of Si or B limits itself, and that just one layer of a compound film can react in a cycle, and mixes freely. It also assumes that H and a co-reactant's own species don't crowd the precursor's, though in DFT's layers they do. Many windows rest on that, so a note gives rev-vdW-DF2's value with shared crowding where it differs. Each cycle has its own list of steps, whose choice can change a carbon-bearing precursor's growth hundreds of times, and decide whether there is any. A full layer can jam, since a step's products need their whole size in it, which can give a false lack of growth. Growth can be very sensitive to those sizes: making one residue 7% smaller cut one cycle's a hundredfold, and giving fragments that differ only in H their own sizes, in place of one, moved some onsets by over 200 K, in several functionals alike. Growth counts as the film's where it's near its composition, the precursor doesn't go on depositing with its residues, and no one foreign solid stays favoured, with over one atom a nm² of its foreign elements on the face, through all the doses (in unlimited growth, the precursor's) of the last cycle, or of most of the last ones where they swing. One usually is after some dose, so a real film may be impure. Growth doesn't count as self-limited where a longer dose of the precursor, or of a co-reactant with Al or Zn, was found to raise the deposit steeply, to several layers. All four functionals put every checked deposition from a halide, a carbonyl or RuO4 too far uphill, by about half of its enthalpy's mean size, so a lack of growth, or etching, may be false even where they agree. This model missed our pass mark against published processes (70% of each outcome right, and temperatures within 50 K, better than guessing their median and 75% in order). So did an earlier version, whose cases guided its changes. It ran at its own doses, on flat faces, and is fitted to no case, but wasn't built blind to any. Growth counted, self-limited or not, at any temperature that the paper tried, unless one foreign solid stayed favoured. The figures are rev-vdW-DF2's. Its new cases are too few for a pass. Of 6 processes that grew the metal, it grew it in 3, but all of those are just old cases with one more dose. In 6 that grew an oxide or a nitride, it grew no metal, but nothing else either. For 7 precursors, its temperatures of decomposition were a mean 219 K from the published ones (42% of the absolute temperature; +162 K with its sign), or 120 K (23%; +40 K) if their carbon can become graphite, against 85 K for guessing their median. Many of the published ones are only upper bounds, and one is disputed. On the old cases, which are no test of the changes, it grew the metal in 19 of the 24 that did (RPBE in 4, and rev-vdW-DF2 in 2 if every adsorbate crowds every other), and wrongly in 3 of the 11 that didn't. It was off by 78 K (16%; +58 K) in 18 lowest reported temperatures of growth, against 47 K for guessing, and by 267 K (50%; +255 K) in 8 of decomposition, or 126 K (24%; +37 K) with graphite, against 86 K. Temperatures outside 50 to 650 °C count as those ends, and without graphite 9 of the 15 precursors didn't decompose below 650 °C. Most of the processes that grew the metal burn the ligands of Ru, Rh or Ir, and none confirms the model's growth from a chloride, or of a silicide or an aluminide. The model also missed our pass mark on published processes for Co, Cu, Ni, Pt, W and four nitrides, with no silicide or aluminide among them. They were listed beforehand, but the model was then changed after runs on closely related cycles, and a few weren't calculated. In rev-vdW-DF2 it grew the metal in 13 of 15 that did (7 if every adsorbate crowds every other, and 4 in RPBE), though two of those were only a Cu precursor's own decomposition. The count stayed at 13 until more of nitrogen's steps were added, which made it 14, but that came after these results had been seen, so the gain is no test. It grew the metal in just 2 of 12 more that had been set aside as poorer tests. It grew a conducting nitride in 2 of 10 that did, and only from 450 °C. Of 28 that gave an oxide, another nitride or nothing, it wrongly grew the conductor in 11 (4 with that crowding), and nothing in 14. With O₂ or O₃ as the only co-reactant, all 12 processes of Co, Cu, Ni and W really gave oxides, but it gave the metal in 7. It was off by a mean 122 K (23% of the absolute temperature; +89 K with its sign) in 11 lowest reported temperatures of growth, most of all on the nitrides, against 79 K for guessing their median. In 11 temperatures of decomposition, many only bounds and none on Cu or Ni, it was off by 264 K (51%; +264 K), or 135 K (26%; +84 K) with graphite, against 66 K. Those figures count as 650 °C the 2 that didn't grow below that, and the 7 that didn't decompose (1 with graphite)."], "members": [{"member": "Cu(P(CH3)3)(acac)", "note": "None up to 923 K in RPBE. Perhaps lower in rev-vdW-DF2 and optB88-vdW. The cycles already deposit from 323 K in r²SCAN+rVV10 (solid ZnO), and only the favouring of that solid keeps this from counting. How much of it would form wasn't calculated. The precursor's carbon has no sink in the model's main runs, so any that stays shuts the face, and limits the growth by assumption. A lack of deposition by the precursor alone, or a window's upper end, is therefore no sign that it's stable. In the other limit, if its carbon can also become graphite with no barrier, which may be too easy, the precursor alone first goes on depositing at 50 °C in rev-vdW-DF2. Only bare C atoms and chains become graphite, so any other fragments can jam the face, and delay that by over 100 K. Zn leaves as fast as its vapour pressure in the model allows at 100 °C in rev-vdW-DF2; 200 to 650 °C in r²SCAN+rVV10. That rate is an upper bound, and the pressure can be several powers of ten off, so any etching, onset or end of growth there is unsure. At 400 °C in rev-vdW-DF2 growth counts as unlimited only because it's over 30 atoms a nm². It may be saturated, since one layer of Zn can reduce about 45 of a monohalide. Growth counts as self-limited at 450 to 625 °C in rev-vdW-DF2; 500 to 600 °C in optB88-vdW, though it's unlimited at a lower temperature. Only thresholds tell the two apart, so it may still rise in step with the dose.", "rev-vdW-DF2": 323.0, "r²SCAN+rVV10": 923.0, "optB88-vdW": 323.0}, {"member": "Cu(acac)2", "note": "None up to 923 K in RPBE. Perhaps lower in rev-vdW-DF2 and optB88-vdW. The cycles already deposit from 323 K in r²SCAN+rVV10 (solid Cu5Zn8), and only the favouring of that solid keeps this from counting. How much of it would form wasn't calculated. At 200 °C rev-vdW-DF2 favours solid ZnO after Cu(acac)2, by 0.36 eV an atom; and Cu5Zn8 after Zn(C2H5)2, by 0.05 eV an atom. The model keeps such atoms on top, for another dose to remove, so a real film may be less pure, or that solid. As the precursor lands, a ligand already lets go of much of its hold on the metal, so its binding includes that, and its first barriers aren't those of the whole molecule. Whether a search finds such a form is partly chance, and can make similar precursors' binding differ by over 2 eV. The precursor's carbon has no sink in the model's main runs, so any that stays shuts the face, and limits the growth by assumption. A lack of deposition by the precursor alone, or a window's upper end, is therefore no sign that it's stable. In the other limit, if its carbon can also become graphite with no barrier, which may be too easy, the precursor alone first goes on depositing at 450 °C in rev-vdW-DF2. Only bare C atoms and chains become graphite, so any other fragments can jam the face, and delay that by over 100 K. Zn leaves as fast as its vapour pressure in the model allows at 100 °C in rev-vdW-DF2; 200 to 650 °C in r²SCAN+rVV10. That rate is an upper bound, and the pressure can be several powers of ten off, so any etching, onset or end of growth there is unsure. Such swings need the model's uniform layer, and may not be real.", "rev-vdW-DF2": 323.0, "r²SCAN+rVV10": 923.0, "optB88-vdW": 323.0}, {"member": "Cu(dmap)2", "note": "None up to 923 K in RPBE. Perhaps lower in rev-vdW-DF2 and optB88-vdW. The cycles already deposit from 323 K in r²SCAN+rVV10 (solid Cu5Zn8), and only the favouring of that solid keeps this from counting. How much of it would form wasn't calculated. Published ALD with this precursor runs at 80 to 175 °C, so any deposition by itself there, and the unlimited growth that follows from it, are probably false. As the precursor lands, a ligand already lets go of much of its hold on the metal, so its binding includes that, and its first barriers aren't those of the whole molecule. Whether a search finds such a form is partly chance, and can make similar precursors' binding differ by over 2 eV. The precursor's carbon has no sink in the model's main runs, so any that stays shuts the face, and limits the growth by assumption. A lack of deposition by the precursor alone, or a window's upper end, is therefore no sign that it's stable. In the other limit, if its carbon can also become graphite with no barrier, which may be too easy, the precursor alone first goes on depositing at 50 °C in rev-vdW-DF2. Only bare C atoms and chains become graphite, so any other fragments can jam the face, and delay that by over 100 K. Zn leaves as fast as its vapour pressure in the model allows at 75 to 100 °C in rev-vdW-DF2; 200 to 650 °C in r²SCAN+rVV10. That rate is an upper bound, and the pressure can be several powers of ten off, so any etching, onset or end of growth there is unsure.", "rev-vdW-DF2": 323.0, "r²SCAN+rVV10": 923.0, "optB88-vdW": 323.0}, {"member": "Cu(hfac)(cod)", "note": "None up to 923 K in RPBE. Perhaps lower in rev-vdW-DF2 and optB88-vdW. With shared crowding, 573 K. As the precursor lands, a ligand already lets go of much of its hold on the metal, so its binding includes that, and its first barriers aren't those of the whole molecule. Whether a search finds such a form is partly chance, and can make similar precursors' binding differ by over 2 eV. The precursor's carbon has no sink in the model's main runs, so any that stays shuts the face, and limits the growth by assumption. A lack of deposition by the precursor alone, or a window's upper end, is therefore no sign that it's stable. In the other limit, if its carbon can also become graphite with no barrier, which may be too easy, the precursor alone first goes on depositing at 50 °C in rev-vdW-DF2. Only bare C atoms and chains become graphite, so any other fragments can jam the face, and delay that by over 100 K. Zn leaves as fast as its vapour pressure in the model allows at 100 °C in rev-vdW-DF2; 200 to 650 °C in r²SCAN+rVV10. That rate is an upper bound, and the pressure can be several powers of ten off, so any etching, onset or end of growth there is unsure. At 200 to 250 °C in rev-vdW-DF2; 325 °C in optB88-vdW growth counts as unlimited only because it's over 30 atoms a nm². It may be saturated, since one layer of Zn can reduce about 45 of a monohalide. Only thresholds tell the two apart, so it may still rise in step with the dose.", "rev-vdW-DF2": 323.0, "r²SCAN+rVV10": 923.0, "optB88-vdW": 323.0}, {"member": "Cu(hfac)(vtms)", "note": "None up to 923 K in RPBE. Perhaps lower in rev-vdW-DF2 and optB88-vdW. The cycles already deposit from 323 K in r²SCAN+rVV10 (solid C), and only the favouring of that solid keeps this from counting. How much of it would form wasn't calculated. At 75 °C rev-vdW-DF2 favours solid ZnF2 after Cu(hfac)(vtms), by 0.32 eV an atom; and Cu5Zn8 after Zn(C2H5)2, by 0.09 eV an atom. The model keeps such atoms on top, for another dose to remove, so a real film may be less pure, or that solid. The precursor's carbon has no sink in the model's main runs, so any that stays shuts the face, and limits the growth by assumption. A lack of deposition by the precursor alone, or a window's upper end, is therefore no sign that it's stable. In the other limit, if its carbon can also become graphite with no barrier, which may be too easy, the precursor alone still stops up to 650 °C in rev-vdW-DF2. Other residues, or fragments that don't reach bare C, can still shut the face, so that is no sign of stability either. Zn leaves as fast as its vapour pressure in the model allows at 100 °C in rev-vdW-DF2; 200 to 650 °C in r²SCAN+rVV10. That rate is an upper bound, and the pressure can be several powers of ten off, so any etching, onset or end of growth there is unsure.", "rev-vdW-DF2": 323.0, "r²SCAN+rVV10": 923.0, "optB88-vdW": 323.0}, {"member": "Cu(hfac)2", "note": "None up to 923 K in RPBE. Perhaps lower in rev-vdW-DF2 and optB88-vdW. The cycles already deposit from 323 K in r²SCAN+rVV10 (solid C), and only the favouring of that solid keeps this from counting. How much of it would form wasn't calculated. At 75 °C rev-vdW-DF2 favours solid ZnF2 after Cu(hfac)2, by 0.40 eV an atom; and Cu5Zn8 after Zn(C2H5)2, by 0.07 eV an atom. The model keeps such atoms on top, for another dose to remove, so a real film may be less pure, or that solid. As the precursor lands, a ligand already lets go of much of its hold on the metal, so its binding includes that, and its first barriers aren't those of the whole molecule. Whether a search finds such a form is partly chance, and can make similar precursors' binding differ by over 2 eV. The precursor's carbon has no sink in the model's main runs, so any that stays shuts the face, and limits the growth by assumption. A lack of deposition by the precursor alone, or a window's upper end, is therefore no sign that it's stable. In the other limit, if its carbon can also become graphite with no barrier, which may be too easy, the precursor alone still stops up to 650 °C in rev-vdW-DF2. Other residues, or fragments that don't reach bare C, can still shut the face, so that is no sign of stability either. Zn leaves as fast as its vapour pressure in the model allows at 100 °C in rev-vdW-DF2; 200 to 650 °C in r²SCAN+rVV10. That rate is an upper bound, and the pressure can be several powers of ten off, so any etching, onset or end of growth there is unsure.", "rev-vdW-DF2": 323.0, "r²SCAN+rVV10": 923.0, "optB88-vdW": 323.0}, {"member": "[Cu(Me-amd)]2", "note": "Perhaps lower in rev-vdW-DF2, r²SCAN+rVV10 and optB88-vdW. At 100 °C rev-vdW-DF2 favours solid Cu5Zn8 after Zn(C2H5)2, by 0.09 eV an atom. The model keeps such atoms on top, for another dose to remove, so a real film may be less pure, or that solid. As the precursor lands, a ligand already lets go of much of its hold on the metal, so its binding includes that, and its first barriers aren't those of the whole molecule. Whether a search finds such a form is partly chance, and can make similar precursors' binding differ by over 2 eV. The precursor's carbon has no sink in the model's main runs, so any that stays shuts the face, and limits the growth by assumption. A lack of deposition by the precursor alone, or a window's upper end, is therefore no sign that it's stable. In the other limit, if its carbon can also become graphite with no barrier, which may be too easy, the precursor alone first goes on depositing at 125 °C in rev-vdW-DF2. Only bare C atoms and chains become graphite, so any other fragments can jam the face, and delay that by over 100 K. Zn leaves as fast as its vapour pressure in the model allows at 100 °C in rev-vdW-DF2; 200 to 650 °C in r²SCAN+rVV10. That rate is an upper bound, and the pressure can be several powers of ten off, so any etching, onset or end of growth there is unsure.", "rev-vdW-DF2": 323.0, "r²SCAN+rVV10": 323.0, "optB88-vdW": 323.0, "RPBE": 698.0}, {"member": "[Cu(iPr-amd)]2", "note": "None up to 923 K in r²SCAN+rVV10 and RPBE. Perhaps lower in rev-vdW-DF2 and optB88-vdW. The cycles already deposit from 923 K in r²SCAN+rVV10 (solid C), and only the favouring of that solid keeps this from counting. How much of it would form wasn't calculated. At 75 °C rev-vdW-DF2 favours solid Cu5Zn8 after Zn(C2H5)2, by 0.09 eV an atom. The model keeps such atoms on top, for another dose to remove, so a real film may be less pure, or that solid. As the precursor lands, a ligand already lets go of much of its hold on the metal, so its binding includes that, and its first barriers aren't those of the whole molecule. Whether a search finds such a form is partly chance, and can make similar precursors' binding differ by over 2 eV. The precursor's carbon has no sink in the model's main runs, so any that stays shuts the face, and limits the growth by assumption. A lack of deposition by the precursor alone, or a window's upper end, is therefore no sign that it's stable. In the other limit, if its carbon can also become graphite with no barrier, which may be too easy, the precursor alone first goes on depositing at 50 °C in rev-vdW-DF2. Only bare C atoms and chains become graphite, so any other fragments can jam the face, and delay that by over 100 K. Zn leaves as fast as its vapour pressure in the model allows at 50 to 100 °C in rev-vdW-DF2; 200 to 650 °C in r²SCAN+rVV10. That rate is an upper bound, and the pressure can be several powers of ten off, so any etching, onset or end of growth there is unsure.", "rev-vdW-DF2": 323.0, "optB88-vdW": 323.0}, {"member": "[CuCl]3", "note": "Perhaps lower in rev-vdW-DF2, optB88-vdW and RPBE. The cycles already deposit from 323 K in r²SCAN+rVV10 (solid Cu5Zn8), and only the favouring of that solid keeps this from counting. How much of it would form wasn't calculated. The model keeps such atoms on top, for another dose to remove, so a real film may be less pure, or that solid. For this halide the functionals may err downhill. rev-vdW-DF2's enthalpy of 1/4 [CuCl]4(g) → Cu(s) + 1/2 Cl2(g) at 25 °C is 0.72 eV, 28% under ωB97M-V's 1.00 (which uses the metal's measured sublimation), and optB88-vdW's is near it. So their growth, above all by the precursor alone, may be false or begin too cold. Zn or ZnCl2 leaves as fast as its vapour pressure in the model allows at 75 to 125 °C in rev-vdW-DF2; 150 to 650 °C in r²SCAN+rVV10; 100 to 150 °C in optB88-vdW. That rate is an upper bound, and the pressure can be several powers of ten off, so any etching, onset or end of growth there is unsure. In rev-vdW-DF2 CuCl's dose is over 10,000 times its vapour pressure at 50 °C, so it would probably just condense there. The model doesn't let it, so any growth there may be false. At 125 to 175 °C in rev-vdW-DF2 growth counts as unlimited only because it's over 30 atoms a nm². It may be saturated, since one layer of Zn can reduce about 45 of a monohalide. Growth counts as self-limited at 200 to 575 °C in rev-vdW-DF2, though it's unlimited at a lower temperature. Only thresholds tell the two apart, so it may still rise in step with the dose.", "rev-vdW-DF2": 323.0, "r²SCAN+rVV10": 923.0, "optB88-vdW": 323.0, "RPBE": 323.0}, {"member": "[CuI]3", "note": "Perhaps lower in rev-vdW-DF2, r²SCAN+rVV10, optB88-vdW and RPBE. With shared crowding, 348 K. At 250 °C rev-vdW-DF2 favours solid CuZn after Zn(C2H5)2, by 0.04 eV an atom. The model keeps such atoms on top, for another dose to remove, so a real film may be less pure, or that solid. For this halide the functionals may err downhill. rev-vdW-DF2's enthalpy of 1/4 [CuI]4(g) → Cu(s) + 1/2 I2(g) at 25 °C is 0.16 eV, 62% under ωB97M-V's 0.42 (which uses the metal's measured sublimation), and optB88-vdW's is near it. So their growth, above all by the precursor alone, may be false or begin too cold. Zn or ZnI2 leaves as fast as its vapour pressure in the model allows at 100 to 650 °C in r²SCAN+rVV10; 100 to 150 °C in optB88-vdW. That rate is an upper bound, and the pressure can be several powers of ten off, so any etching, onset or end of growth there is unsure. In rev-vdW-DF2 CuI's dose is over 10,000 times its vapour pressure at 50 to 175 °C, so it would probably just condense there. The model doesn't let it, so any growth there may be false. At 125 to 175 °C in rev-vdW-DF2; 150 °C in optB88-vdW growth counts as unlimited only because it's over 30 atoms a nm². It may be saturated, since one layer of Zn can reduce about 45 of a monohalide. Growth counts as self-limited at 200 to 375 °C in rev-vdW-DF2; 175 to 350 °C in optB88-vdW, though it's unlimited at a lower temperature. Only thresholds tell the two apart, so it may still rise in step with the dose.", "rev-vdW-DF2": 323.0, "r²SCAN+rVV10": 323.0, "optB88-vdW": 323.0, "RPBE": 323.0}], "agreement": {"margin": 25.0, "all methods but RPBE": {"on_each_member's_sign": {"agree": 10, "disagree": 0}, "on_each_pair's_order": {"agree": 0, "disagree": 0, "too_close_to_tell": 45}}, "all methods": {"on_each_member's_sign": {"agree": 10, "disagree": 0}, "on_each_pair's_order": {"agree": 0, "disagree": 1, "too_close_to_tell": 44}}, "optB88-vdW against rev-vdW-DF2": {"on_each_member's_sign": {"agree": 10, "disagree": 0}, "on_each_pair's_order": {"agree": 0, "disagree": 0, "too_close_to_tell": 45}, "mean_difference": 0.0, "mean_absolute_difference_as_percent_of_the_mean_size": 0.0, "mean_absolute_difference_in_changes_between_members_as_percent_of_their_mean_size": null}, "r²SCAN+rVV10 against rev-vdW-DF2": {"on_each_member's_sign": {"agree": 9, "disagree": 0}, "on_each_pair's_order": {"agree": 0, "disagree": 0, "too_close_to_tell": 36}, "mean_difference": 467.0, "mean_absolute_difference_as_percent_of_the_mean_size": 144.5, "mean_absolute_difference_in_changes_between_members_as_percent_of_their_mean_size": null}, "RPBE against rev-vdW-DF2": {"on_each_member's_sign": {"agree": 3, "disagree": 0}, "on_each_pair's_order": {"agree": 0, "disagree": 0, "too_close_to_tell": 3}, "mean_difference": 125.0, "mean_absolute_difference_as_percent_of_the_mean_size": 38.7, "mean_absolute_difference_in_changes_between_members_as_percent_of_their_mean_size": null}}}, {"quantity": "the lowest temperature at which the precursor by itself goes on depositing its metal, or a carbide, nitride, oxide or phosphide of it, in K", "methods_and_checks": ["Our own mean-field simulations of thermal ALD on one face of the film, every 25 °C from 50 to 650 °C, with rate constants from plane-wave DFT: rev-vdW-DF2's structures and vibrations, and each functional's single points. Doses are 10 Pa of the precursor for 2 s and 100 Pa of each co-reactant for 10 s. optB88-vdW is close kin to rev-vdW-DF2, and RPBE has no dispersion, which can give a molecule a false barrier to landing. The model has only the film's own surface and buries free carbon only where a quantity says so, so it can miss the decomposition that ends a real window. It assumes that by-products never return, so that an uphill cycle can run, that a dose of Si or B limits itself, and that just one layer of a compound film can react in a cycle, and mixes freely. It also assumes that H and a co-reactant's own species don't crowd the precursor's, though in DFT's layers they do. Many windows rest on that, so a note gives rev-vdW-DF2's value with shared crowding where it differs. Each cycle has its own list of steps, whose choice can change a carbon-bearing precursor's growth hundreds of times, and decide whether there is any. A full layer can jam, since a step's products need their whole size in it, which can give a false lack of growth. Growth can be very sensitive to those sizes: making one residue 7% smaller cut one cycle's a hundredfold, and giving fragments that differ only in H their own sizes, in place of one, moved some onsets by over 200 K, in several functionals alike. Growth counts as the film's where it's near its composition, the precursor doesn't go on depositing with its residues, and no one foreign solid stays favoured, with over one atom a nm² of its foreign elements on the face, through all the doses (in unlimited growth, the precursor's) of the last cycle, or of most of the last ones where they swing. One usually is after some dose, so a real film may be impure. Growth doesn't count as self-limited where a longer dose of the precursor, or of a co-reactant with Al or Zn, was found to raise the deposit steeply, to several layers. All four functionals put every checked deposition from a halide, a carbonyl or RuO4 too far uphill, by about half of its enthalpy's mean size, so a lack of growth, or etching, may be false even where they agree. This model missed our pass mark against published processes (70% of each outcome right, and temperatures within 50 K, better than guessing their median and 75% in order). So did an earlier version, whose cases guided its changes. It ran at its own doses, on flat faces, and is fitted to no case, but wasn't built blind to any. Growth counted, self-limited or not, at any temperature that the paper tried, unless one foreign solid stayed favoured. The figures are rev-vdW-DF2's. Its new cases are too few for a pass. Of 6 processes that grew the metal, it grew it in 3, but all of those are just old cases with one more dose. In 6 that grew an oxide or a nitride, it grew no metal, but nothing else either. For 7 precursors, its temperatures of decomposition were a mean 219 K from the published ones (42% of the absolute temperature; +162 K with its sign), or 120 K (23%; +40 K) if their carbon can become graphite, against 85 K for guessing their median. Many of the published ones are only upper bounds, and one is disputed. On the old cases, which are no test of the changes, it grew the metal in 19 of the 24 that did (RPBE in 4, and rev-vdW-DF2 in 2 if every adsorbate crowds every other), and wrongly in 3 of the 11 that didn't. It was off by 78 K (16%; +58 K) in 18 lowest reported temperatures of growth, against 47 K for guessing, and by 267 K (50%; +255 K) in 8 of decomposition, or 126 K (24%; +37 K) with graphite, against 86 K. Temperatures outside 50 to 650 °C count as those ends, and without graphite 9 of the 15 precursors didn't decompose below 650 °C. Most of the processes that grew the metal burn the ligands of Ru, Rh or Ir, and none confirms the model's growth from a chloride, or of a silicide or an aluminide. The model also missed our pass mark on published processes for Co, Cu, Ni, Pt, W and four nitrides, with no silicide or aluminide among them. They were listed beforehand, but the model was then changed after runs on closely related cycles, and a few weren't calculated. In rev-vdW-DF2 it grew the metal in 13 of 15 that did (7 if every adsorbate crowds every other, and 4 in RPBE), though two of those were only a Cu precursor's own decomposition. The count stayed at 13 until more of nitrogen's steps were added, which made it 14, but that came after these results had been seen, so the gain is no test. It grew the metal in just 2 of 12 more that had been set aside as poorer tests. It grew a conducting nitride in 2 of 10 that did, and only from 450 °C. Of 28 that gave an oxide, another nitride or nothing, it wrongly grew the conductor in 11 (4 with that crowding), and nothing in 14. With O₂ or O₃ as the only co-reactant, all 12 processes of Co, Cu, Ni and W really gave oxides, but it gave the metal in 7. It was off by a mean 122 K (23% of the absolute temperature; +89 K with its sign) in 11 lowest reported temperatures of growth, most of all on the nitrides, against 79 K for guessing their median. In 11 temperatures of decomposition, many only bounds and none on Cu or Ni, it was off by 264 K (51%; +264 K), or 135 K (26%; +84 K) with graphite, against 66 K. Those figures count as 650 °C the 2 that didn't grow below that, and the 7 that didn't decompose (1 with graphite)."], "members": [{"member": "Cu(P(CH3)3)(acac)", "note": "No temperature can be given in RPBE. Perhaps lower in rev-vdW-DF2, r²SCAN+rVV10 and optB88-vdW. The precursor's carbon has no sink in the model's main runs, so any that stays shuts the face, and limits the growth by assumption. A lack of deposition by the precursor alone, or a window's upper end, is therefore no sign that it's stable. In the other limit, if its carbon can also become graphite with no barrier, which may be too easy, the precursor alone first goes on depositing at 50 °C in rev-vdW-DF2. Only bare C atoms and chains become graphite, so any other fragments can jam the face, and delay that by over 100 K.", "rev-vdW-DF2": 323.0, "r²SCAN+rVV10": 323.0, "optB88-vdW": 323.0}, {"member": "Cu(acac)2", "note": "No temperature can be given in RPBE. With shared crowding, none. As the precursor lands, a ligand already lets go of much of its hold on the metal, so its binding includes that, and its first barriers aren't those of the whole molecule. Whether a search finds such a form is partly chance, and can make similar precursors' binding differ by over 2 eV. The precursor's carbon has no sink in the model's main runs, so any that stays shuts the face, and limits the growth by assumption. A lack of deposition by the precursor alone, or a window's upper end, is therefore no sign that it's stable. In the other limit, if its carbon can also become graphite with no barrier, which may be too easy, the precursor alone first goes on depositing at 450 °C in rev-vdW-DF2. Only bare C atoms and chains become graphite, so any other fragments can jam the face, and delay that by over 100 K.", "rev-vdW-DF2": 923.0, "r²SCAN+rVV10": 923.0, "optB88-vdW": 923.0}, {"member": "Cu(dmap)2", "note": "No temperature can be given in RPBE. Perhaps lower in rev-vdW-DF2, r²SCAN+rVV10 and optB88-vdW. Published ALD with this precursor runs at 80 to 175 °C, so any deposition by itself there, and the unlimited growth that follows from it, are probably false. As the precursor lands, a ligand already lets go of much of its hold on the metal, so its binding includes that, and its first barriers aren't those of the whole molecule. Whether a search finds such a form is partly chance, and can make similar precursors' binding differ by over 2 eV. The precursor's carbon has no sink in the model's main runs, so any that stays shuts the face, and limits the growth by assumption. A lack of deposition by the precursor alone, or a window's upper end, is therefore no sign that it's stable. In the other limit, if its carbon can also become graphite with no barrier, which may be too easy, the precursor alone first goes on depositing at 50 °C in rev-vdW-DF2. Only bare C atoms and chains become graphite, so any other fragments can jam the face, and delay that by over 100 K.", "rev-vdW-DF2": 323.0, "r²SCAN+rVV10": 323.0, "optB88-vdW": 323.0}, {"member": "Cu(hfac)(cod)", "note": "No temperature can be given in RPBE. Perhaps lower in rev-vdW-DF2, r²SCAN+rVV10 and optB88-vdW. As the precursor lands, a ligand already lets go of much of its hold on the metal, so its binding includes that, and its first barriers aren't those of the whole molecule. Whether a search finds such a form is partly chance, and can make similar precursors' binding differ by over 2 eV. The precursor's carbon has no sink in the model's main runs, so any that stays shuts the face, and limits the growth by assumption. A lack of deposition by the precursor alone, or a window's upper end, is therefore no sign that it's stable. In the other limit, if its carbon can also become graphite with no barrier, which may be too easy, the precursor alone first goes on depositing at 50 °C in rev-vdW-DF2. Only bare C atoms and chains become graphite, so any other fragments can jam the face, and delay that by over 100 K.", "rev-vdW-DF2": 323.0, "r²SCAN+rVV10": 323.0, "optB88-vdW": 323.0}, {"member": "Cu(hfac)(vtms)", "note": "No temperature can be given in rev-vdW-DF2, r²SCAN+rVV10, optB88-vdW and RPBE. The precursor's carbon has no sink in the model's main runs, so any that stays shuts the face, and limits the growth by assumption. A lack of deposition by the precursor alone, or a window's upper end, is therefore no sign that it's stable. In the other limit, if its carbon can also become graphite with no barrier, which may be too easy, the precursor alone still stops up to 650 °C in rev-vdW-DF2. Other residues, or fragments that don't reach bare C, can still shut the face, so that is no sign of stability either."}, {"member": "Cu(hfac)2", "note": "No temperature can be given in rev-vdW-DF2, r²SCAN+rVV10, optB88-vdW and RPBE. As the precursor lands, a ligand already lets go of much of its hold on the metal, so its binding includes that, and its first barriers aren't those of the whole molecule. Whether a search finds such a form is partly chance, and can make similar precursors' binding differ by over 2 eV. The precursor's carbon has no sink in the model's main runs, so any that stays shuts the face, and limits the growth by assumption. A lack of deposition by the precursor alone, or a window's upper end, is therefore no sign that it's stable. In the other limit, if its carbon can also become graphite with no barrier, which may be too easy, the precursor alone still stops up to 650 °C in rev-vdW-DF2. Other residues, or fragments that don't reach bare C, can still shut the face, so that is no sign of stability either."}, {"member": "[Cu(Me-amd)]2", "note": "As the precursor lands, a ligand already lets go of much of its hold on the metal, so its binding includes that, and its first barriers aren't those of the whole molecule. Whether a search finds such a form is partly chance, and can make similar precursors' binding differ by over 2 eV. The precursor's carbon has no sink in the model's main runs, so any that stays shuts the face, and limits the growth by assumption. A lack of deposition by the precursor alone, or a window's upper end, is therefore no sign that it's stable. In the other limit, if its carbon can also become graphite with no barrier, which may be too easy, the precursor alone first goes on depositing at 125 °C in rev-vdW-DF2. Only bare C atoms and chains become graphite, so any other fragments can jam the face, and delay that by over 100 K.", "rev-vdW-DF2": 398.0, "r²SCAN+rVV10": 348.0, "optB88-vdW": 398.0, "RPBE": 698.0}, {"member": "[Cu(iPr-amd)]2", "note": "No temperature can be given in RPBE. Perhaps lower in rev-vdW-DF2, r²SCAN+rVV10 and optB88-vdW. As the precursor lands, a ligand already lets go of much of its hold on the metal, so its binding includes that, and its first barriers aren't those of the whole molecule. Whether a search finds such a form is partly chance, and can make similar precursors' binding differ by over 2 eV. The precursor's carbon has no sink in the model's main runs, so any that stays shuts the face, and limits the growth by assumption. A lack of deposition by the precursor alone, or a window's upper end, is therefore no sign that it's stable. In the other limit, if its carbon can also become graphite with no barrier, which may be too easy, the precursor alone first goes on depositing at 50 °C in rev-vdW-DF2. Only bare C atoms and chains become graphite, so any other fragments can jam the face, and delay that by over 100 K.", "rev-vdW-DF2": 323.0, "r²SCAN+rVV10": 323.0, "optB88-vdW": 323.0}, {"member": "[CuCl]3", "note": "None up to 923 K in RPBE. For this halide the functionals may err downhill. rev-vdW-DF2's enthalpy of 1/4 [CuCl]4(g) → Cu(s) + 1/2 Cl2(g) at 25 °C is 0.72 eV, 28% under ωB97M-V's 1.00 (which uses the metal's measured sublimation), and optB88-vdW's is near it. So their growth, above all by the precursor alone, may be false or begin too cold. In rev-vdW-DF2 CuCl's dose is over 10,000 times its vapour pressure at 50 °C, so it would probably just condense there. The model doesn't let it, so any growth there may be false.", "rev-vdW-DF2": 773.0, "r²SCAN+rVV10": 798.0, "optB88-vdW": 798.0}, {"member": "[CuI]3", "note": "For this halide the functionals may err downhill. rev-vdW-DF2's enthalpy of 1/4 [CuI]4(g) → Cu(s) + 1/2 I2(g) at 25 °C is 0.16 eV, 62% under ωB97M-V's 0.42 (which uses the metal's measured sublimation), and optB88-vdW's is near it. So their growth, above all by the precursor alone, may be false or begin too cold. In rev-vdW-DF2 CuI's dose is over 10,000 times its vapour pressure at 50 to 175 °C, so it would probably just condense there. The model doesn't let it, so any growth there may be false.", "rev-vdW-DF2": 598.0, "r²SCAN+rVV10": 673.0, "optB88-vdW": 598.0, "RPBE": 548.0}], "agreement": {"margin": 25.0, "all methods but RPBE": {"on_each_member's_sign": {"agree": 8, "disagree": 0}, "on_each_pair's_order": {"agree": 18, "disagree": 0, "too_close_to_tell": 10}}, "all methods": {"on_each_member's_sign": {"agree": 8, "disagree": 0}, "on_each_pair's_order": {"agree": 17, "disagree": 1, "too_close_to_tell": 10}}, "r²SCAN+rVV10 against rev-vdW-DF2": {"on_each_member's_sign": {"agree": 8, "disagree": 0}, "on_each_pair's_order": {"agree": 18, "disagree": 0, "too_close_to_tell": 10}, "mean_difference": 6.25, "mean_absolute_difference_as_percent_of_the_mean_size": 3.8, "mean_absolute_difference_in_changes_between_members_as_percent_of_their_mean_size": 13.6}, "optB88-vdW against rev-vdW-DF2": {"on_each_member's_sign": {"agree": 8, "disagree": 0}, "on_each_pair's_order": {"agree": 22, "disagree": 0, "too_close_to_tell": 6}, "mean_difference": 3.12, "mean_absolute_difference_as_percent_of_the_mean_size": 0.6, "mean_absolute_difference_in_changes_between_members_as_percent_of_their_mean_size": 2.4}, "RPBE against rev-vdW-DF2": {"on_each_member's_sign": {"agree": 2, "disagree": 0}, "on_each_pair's_order": {"agree": 0, "disagree": 1}, "mean_difference": 125.0, "mean_absolute_difference_as_percent_of_the_mean_size": 35.1, "mean_absolute_difference_in_changes_between_members_as_percent_of_their_mean_size": 175.0}}}, {"quantity": "the lowest temperature at which one dose of the precursor by itself leaves a C atom a nm² in broken ligands, in K", "methods_and_checks": ["Our own mean-field simulations of thermal ALD on one face of the film, every 25 °C from 50 to 650 °C, with rate constants from plane-wave DFT: rev-vdW-DF2's structures and vibrations, and each functional's single points. Doses are 10 Pa of the precursor for 2 s and 100 Pa of each co-reactant for 10 s. optB88-vdW is close kin to rev-vdW-DF2, and RPBE has no dispersion, which can give a molecule a false barrier to landing. The model has only the film's own surface and buries free carbon only where a quantity says so, so it can miss the decomposition that ends a real window. It assumes that by-products never return, so that an uphill cycle can run, that a dose of Si or B limits itself, and that just one layer of a compound film can react in a cycle, and mixes freely. It also assumes that H and a co-reactant's own species don't crowd the precursor's, though in DFT's layers they do. Many windows rest on that, so a note gives rev-vdW-DF2's value with shared crowding where it differs. Each cycle has its own list of steps, whose choice can change a carbon-bearing precursor's growth hundreds of times, and decide whether there is any. A full layer can jam, since a step's products need their whole size in it, which can give a false lack of growth. Growth can be very sensitive to those sizes: making one residue 7% smaller cut one cycle's a hundredfold, and giving fragments that differ only in H their own sizes, in place of one, moved some onsets by over 200 K, in several functionals alike. Growth counts as the film's where it's near its composition, the precursor doesn't go on depositing with its residues, and no one foreign solid stays favoured, with over one atom a nm² of its foreign elements on the face, through all the doses (in unlimited growth, the precursor's) of the last cycle, or of most of the last ones where they swing. One usually is after some dose, so a real film may be impure. Growth doesn't count as self-limited where a longer dose of the precursor, or of a co-reactant with Al or Zn, was found to raise the deposit steeply, to several layers. All four functionals put every checked deposition from a halide, a carbonyl or RuO4 too far uphill, by about half of its enthalpy's mean size, so a lack of growth, or etching, may be false even where they agree. This model missed our pass mark against published processes (70% of each outcome right, and temperatures within 50 K, better than guessing their median and 75% in order). So did an earlier version, whose cases guided its changes. It ran at its own doses, on flat faces, and is fitted to no case, but wasn't built blind to any. Growth counted, self-limited or not, at any temperature that the paper tried, unless one foreign solid stayed favoured. The figures are rev-vdW-DF2's. Its new cases are too few for a pass. Of 6 processes that grew the metal, it grew it in 3, but all of those are just old cases with one more dose. In 6 that grew an oxide or a nitride, it grew no metal, but nothing else either. For 7 precursors, its temperatures of decomposition were a mean 219 K from the published ones (42% of the absolute temperature; +162 K with its sign), or 120 K (23%; +40 K) if their carbon can become graphite, against 85 K for guessing their median. Many of the published ones are only upper bounds, and one is disputed. On the old cases, which are no test of the changes, it grew the metal in 19 of the 24 that did (RPBE in 4, and rev-vdW-DF2 in 2 if every adsorbate crowds every other), and wrongly in 3 of the 11 that didn't. It was off by 78 K (16%; +58 K) in 18 lowest reported temperatures of growth, against 47 K for guessing, and by 267 K (50%; +255 K) in 8 of decomposition, or 126 K (24%; +37 K) with graphite, against 86 K. Temperatures outside 50 to 650 °C count as those ends, and without graphite 9 of the 15 precursors didn't decompose below 650 °C. Most of the processes that grew the metal burn the ligands of Ru, Rh or Ir, and none confirms the model's growth from a chloride, or of a silicide or an aluminide. The model also missed our pass mark on published processes for Co, Cu, Ni, Pt, W and four nitrides, with no silicide or aluminide among them. They were listed beforehand, but the model was then changed after runs on closely related cycles, and a few weren't calculated. In rev-vdW-DF2 it grew the metal in 13 of 15 that did (7 if every adsorbate crowds every other, and 4 in RPBE), though two of those were only a Cu precursor's own decomposition. The count stayed at 13 until more of nitrogen's steps were added, which made it 14, but that came after these results had been seen, so the gain is no test. It grew the metal in just 2 of 12 more that had been set aside as poorer tests. It grew a conducting nitride in 2 of 10 that did, and only from 450 °C. Of 28 that gave an oxide, another nitride or nothing, it wrongly grew the conductor in 11 (4 with that crowding), and nothing in 14. With O₂ or O₃ as the only co-reactant, all 12 processes of Co, Cu, Ni and W really gave oxides, but it gave the metal in 7. It was off by a mean 122 K (23% of the absolute temperature; +89 K with its sign) in 11 lowest reported temperatures of growth, most of all on the nitrides, against 79 K for guessing their median. In 11 temperatures of decomposition, many only bounds and none on Cu or Ni, it was off by 264 K (51%; +264 K), or 135 K (26%; +84 K) with graphite, against 66 K. Those figures count as 650 °C the 2 that didn't grow below that, and the 7 that didn't decompose (1 with graphite)."], "members": [{"member": "Cu(P(CH3)3)(acac)", "note": "None up to 923 K in RPBE. Perhaps lower in r²SCAN+rVV10. The precursor's carbon has no sink in the model's main runs, so any that stays shuts the face, and limits the growth by assumption. A lack of deposition by the precursor alone, or a window's upper end, is therefore no sign that it's stable. In the other limit, if its carbon can also become graphite with no barrier, which may be too easy, the precursor alone first goes on depositing at 50 °C in rev-vdW-DF2. Only bare C atoms and chains become graphite, so any other fragments can jam the face, and delay that by over 100 K.", "rev-vdW-DF2": 398.0, "r²SCAN+rVV10": 323.0, "optB88-vdW": 448.0}, {"member": "Cu(acac)2", "note": "None up to 923 K in RPBE. Perhaps lower in r²SCAN+rVV10. As the precursor lands, a ligand already lets go of much of its hold on the metal, so its binding includes that, and its first barriers aren't those of the whole molecule. Whether a search finds such a form is partly chance, and can make similar precursors' binding differ by over 2 eV. The precursor's carbon has no sink in the model's main runs, so any that stays shuts the face, and limits the growth by assumption. A lack of deposition by the precursor alone, or a window's upper end, is therefore no sign that it's stable. In the other limit, if its carbon can also become graphite with no barrier, which may be too easy, the precursor alone first goes on depositing at 450 °C in rev-vdW-DF2. Only bare C atoms and chains become graphite, so any other fragments can jam the face, and delay that by over 100 K.", "rev-vdW-DF2": 398.0, "r²SCAN+rVV10": 323.0, "optB88-vdW": 448.0}, {"member": "Cu(dmap)2", "note": "None up to 923 K in rev-vdW-DF2, optB88-vdW and RPBE. Published ALD with this precursor runs at 80 to 175 °C, so any deposition by itself there, and the unlimited growth that follows from it, are probably false. As the precursor lands, a ligand already lets go of much of its hold on the metal, so its binding includes that, and its first barriers aren't those of the whole molecule. Whether a search finds such a form is partly chance, and can make similar precursors' binding differ by over 2 eV. The precursor's carbon has no sink in the model's main runs, so any that stays shuts the face, and limits the growth by assumption. A lack of deposition by the precursor alone, or a window's upper end, is therefore no sign that it's stable. In the other limit, if its carbon can also become graphite with no barrier, which may be too easy, the precursor alone first goes on depositing at 50 °C in rev-vdW-DF2. Only bare C atoms and chains become graphite, so any other fragments can jam the face, and delay that by over 100 K.", "r²SCAN+rVV10": 698.0}, {"member": "Cu(hfac)(cod)", "note": "None up to 923 K in RPBE. As the precursor lands, a ligand already lets go of much of its hold on the metal, so its binding includes that, and its first barriers aren't those of the whole molecule. Whether a search finds such a form is partly chance, and can make similar precursors' binding differ by over 2 eV. The precursor's carbon has no sink in the model's main runs, so any that stays shuts the face, and limits the growth by assumption. A lack of deposition by the precursor alone, or a window's upper end, is therefore no sign that it's stable. In the other limit, if its carbon can also become graphite with no barrier, which may be too easy, the precursor alone first goes on depositing at 50 °C in rev-vdW-DF2. Only bare C atoms and chains become graphite, so any other fragments can jam the face, and delay that by over 100 K.", "rev-vdW-DF2": 373.0, "r²SCAN+rVV10": 348.0, "optB88-vdW": 398.0}, {"member": "Cu(hfac)(vtms)", "note": "None up to 923 K in RPBE. The precursor's carbon has no sink in the model's main runs, so any that stays shuts the face, and limits the growth by assumption. A lack of deposition by the precursor alone, or a window's upper end, is therefore no sign that it's stable. In the other limit, if its carbon can also become graphite with no barrier, which may be too easy, the precursor alone still stops up to 650 °C in rev-vdW-DF2. Other residues, or fragments that don't reach bare C, can still shut the face, so that is no sign of stability either.", "rev-vdW-DF2": 373.0, "r²SCAN+rVV10": 348.0, "optB88-vdW": 398.0}, {"member": "Cu(hfac)2", "note": "None up to 923 K in RPBE. As the precursor lands, a ligand already lets go of much of its hold on the metal, so its binding includes that, and its first barriers aren't those of the whole molecule. Whether a search finds such a form is partly chance, and can make similar precursors' binding differ by over 2 eV. The precursor's carbon has no sink in the model's main runs, so any that stays shuts the face, and limits the growth by assumption. A lack of deposition by the precursor alone, or a window's upper end, is therefore no sign that it's stable. In the other limit, if its carbon can also become graphite with no barrier, which may be too easy, the precursor alone still stops up to 650 °C in rev-vdW-DF2. Other residues, or fragments that don't reach bare C, can still shut the face, so that is no sign of stability either.", "rev-vdW-DF2": 373.0, "r²SCAN+rVV10": 373.0, "optB88-vdW": 398.0}, {"member": "[Cu(Me-amd)]2", "note": "None up to 923 K in RPBE. As the precursor lands, a ligand already lets go of much of its hold on the metal, so its binding includes that, and its first barriers aren't those of the whole molecule. Whether a search finds such a form is partly chance, and can make similar precursors' binding differ by over 2 eV. The precursor's carbon has no sink in the model's main runs, so any that stays shuts the face, and limits the growth by assumption. A lack of deposition by the precursor alone, or a window's upper end, is therefore no sign that it's stable. In the other limit, if its carbon can also become graphite with no barrier, which may be too easy, the precursor alone first goes on depositing at 125 °C in rev-vdW-DF2. Only bare C atoms and chains become graphite, so any other fragments can jam the face, and delay that by over 100 K.", "rev-vdW-DF2": 398.0, "r²SCAN+rVV10": 423.0, "optB88-vdW": 698.0}, {"member": "[Cu(iPr-amd)]2", "note": "Perhaps lower in rev-vdW-DF2 and r²SCAN+rVV10. As the precursor lands, a ligand already lets go of much of its hold on the metal, so its binding includes that, and its first barriers aren't those of the whole molecule. Whether a search finds such a form is partly chance, and can make similar precursors' binding differ by over 2 eV. The precursor's carbon has no sink in the model's main runs, so any that stays shuts the face, and limits the growth by assumption. A lack of deposition by the precursor alone, or a window's upper end, is therefore no sign that it's stable. In the other limit, if its carbon can also become graphite with no barrier, which may be too easy, the precursor alone first goes on depositing at 50 °C in rev-vdW-DF2. Only bare C atoms and chains become graphite, so any other fragments can jam the face, and delay that by over 100 K.", "rev-vdW-DF2": 323.0, "r²SCAN+rVV10": 323.0, "optB88-vdW": 348.0, "RPBE": 723.0}], "agreement": {"margin": 25.0, "all methods but RPBE": {"on_each_member's_sign": {"agree": 7, "disagree": 0}, "on_each_pair's_order": {"agree": 2, "disagree": 2, "too_close_to_tell": 17}}, "all methods": {"on_each_member's_sign": {"agree": 7, "disagree": 0}, "on_each_pair's_order": {"agree": 2, "disagree": 2, "too_close_to_tell": 17}}, "rev-vdW-DF2 against r²SCAN+rVV10": {"on_each_member's_sign": {"agree": 7, "disagree": 0}, "on_each_pair's_order": {"agree": 2, "disagree": 0, "too_close_to_tell": 19}, "mean_difference": 25.0, "mean_absolute_difference_as_percent_of_the_mean_size": 9.1, "mean_absolute_difference_in_changes_between_members_as_percent_of_their_mean_size": 111.8}, "optB88-vdW against r²SCAN+rVV10": {"on_each_member's_sign": {"agree": 7, "disagree": 0}, "on_each_pair's_order": {"agree": 7, "disagree": 2, "too_close_to_tell": 12}, "mean_difference": 96.4, "mean_absolute_difference_as_percent_of_the_mean_size": 27.4, "mean_absolute_difference_in_changes_between_members_as_percent_of_their_mean_size": 241.2}}}, {"quantity": "the lowest temperature at which the precursor by itself goes on depositing if its carbon can also become graphite with no barrier, in K", "methods_and_checks": ["Our own mean-field simulations of thermal ALD on one face of the film, every 25 °C from 50 to 650 °C, with rate constants from plane-wave DFT: rev-vdW-DF2's structures and vibrations, and each functional's single points. Doses are 10 Pa of the precursor for 2 s and 100 Pa of each co-reactant for 10 s. optB88-vdW is close kin to rev-vdW-DF2, and RPBE has no dispersion, which can give a molecule a false barrier to landing. The model has only the film's own surface and buries free carbon only where a quantity says so, so it can miss the decomposition that ends a real window. It assumes that by-products never return, so that an uphill cycle can run, that a dose of Si or B limits itself, and that just one layer of a compound film can react in a cycle, and mixes freely. It also assumes that H and a co-reactant's own species don't crowd the precursor's, though in DFT's layers they do. Many windows rest on that, so a note gives rev-vdW-DF2's value with shared crowding where it differs. Each cycle has its own list of steps, whose choice can change a carbon-bearing precursor's growth hundreds of times, and decide whether there is any. A full layer can jam, since a step's products need their whole size in it, which can give a false lack of growth. Growth can be very sensitive to those sizes: making one residue 7% smaller cut one cycle's a hundredfold, and giving fragments that differ only in H their own sizes, in place of one, moved some onsets by over 200 K, in several functionals alike. Growth counts as the film's where it's near its composition, the precursor doesn't go on depositing with its residues, and no one foreign solid stays favoured, with over one atom a nm² of its foreign elements on the face, through all the doses (in unlimited growth, the precursor's) of the last cycle, or of most of the last ones where they swing. One usually is after some dose, so a real film may be impure. Growth doesn't count as self-limited where a longer dose of the precursor, or of a co-reactant with Al or Zn, was found to raise the deposit steeply, to several layers. All four functionals put every checked deposition from a halide, a carbonyl or RuO4 too far uphill, by about half of its enthalpy's mean size, so a lack of growth, or etching, may be false even where they agree. This model missed our pass mark against published processes (70% of each outcome right, and temperatures within 50 K, better than guessing their median and 75% in order). So did an earlier version, whose cases guided its changes. It ran at its own doses, on flat faces, and is fitted to no case, but wasn't built blind to any. Growth counted, self-limited or not, at any temperature that the paper tried, unless one foreign solid stayed favoured. The figures are rev-vdW-DF2's. Its new cases are too few for a pass. Of 6 processes that grew the metal, it grew it in 3, but all of those are just old cases with one more dose. In 6 that grew an oxide or a nitride, it grew no metal, but nothing else either. For 7 precursors, its temperatures of decomposition were a mean 219 K from the published ones (42% of the absolute temperature; +162 K with its sign), or 120 K (23%; +40 K) if their carbon can become graphite, against 85 K for guessing their median. Many of the published ones are only upper bounds, and one is disputed. On the old cases, which are no test of the changes, it grew the metal in 19 of the 24 that did (RPBE in 4, and rev-vdW-DF2 in 2 if every adsorbate crowds every other), and wrongly in 3 of the 11 that didn't. It was off by 78 K (16%; +58 K) in 18 lowest reported temperatures of growth, against 47 K for guessing, and by 267 K (50%; +255 K) in 8 of decomposition, or 126 K (24%; +37 K) with graphite, against 86 K. Temperatures outside 50 to 650 °C count as those ends, and without graphite 9 of the 15 precursors didn't decompose below 650 °C. Most of the processes that grew the metal burn the ligands of Ru, Rh or Ir, and none confirms the model's growth from a chloride, or of a silicide or an aluminide. The model also missed our pass mark on published processes for Co, Cu, Ni, Pt, W and four nitrides, with no silicide or aluminide among them. They were listed beforehand, but the model was then changed after runs on closely related cycles, and a few weren't calculated. In rev-vdW-DF2 it grew the metal in 13 of 15 that did (7 if every adsorbate crowds every other, and 4 in RPBE), though two of those were only a Cu precursor's own decomposition. The count stayed at 13 until more of nitrogen's steps were added, which made it 14, but that came after these results had been seen, so the gain is no test. It grew the metal in just 2 of 12 more that had been set aside as poorer tests. It grew a conducting nitride in 2 of 10 that did, and only from 450 °C. Of 28 that gave an oxide, another nitride or nothing, it wrongly grew the conductor in 11 (4 with that crowding), and nothing in 14. With O₂ or O₃ as the only co-reactant, all 12 processes of Co, Cu, Ni and W really gave oxides, but it gave the metal in 7. It was off by a mean 122 K (23% of the absolute temperature; +89 K with its sign) in 11 lowest reported temperatures of growth, most of all on the nitrides, against 79 K for guessing their median. In 11 temperatures of decomposition, many only bounds and none on Cu or Ni, it was off by 264 K (51%; +264 K), or 135 K (26%; +84 K) with graphite, against 66 K. Those figures count as 650 °C the 2 that didn't grow below that, and the 7 that didn't decompose (1 with graphite)."], "members": [{"member": "Cu(P(CH3)3)(acac)", "note": "No temperature can be given in RPBE. Perhaps lower in rev-vdW-DF2, r²SCAN+rVV10 and optB88-vdW. The precursor's carbon has no sink in the model's main runs, so any that stays shuts the face, and limits the growth by assumption. A lack of deposition by the precursor alone, or a window's upper end, is therefore no sign that it's stable. In the other limit, if its carbon can also become graphite with no barrier, which may be too easy, the precursor alone first goes on depositing at 50 °C in rev-vdW-DF2. Only bare C atoms and chains become graphite, so any other fragments can jam the face, and delay that by over 100 K.", "rev-vdW-DF2": 323.0, "r²SCAN+rVV10": 323.0, "optB88-vdW": 323.0}, {"member": "Cu(acac)2", "note": "No temperature can be given in RPBE. With shared crowding, 748 K. As the precursor lands, a ligand already lets go of much of its hold on the metal, so its binding includes that, and its first barriers aren't those of the whole molecule. Whether a search finds such a form is partly chance, and can make similar precursors' binding differ by over 2 eV. The precursor's carbon has no sink in the model's main runs, so any that stays shuts the face, and limits the growth by assumption. A lack of deposition by the precursor alone, or a window's upper end, is therefore no sign that it's stable. In the other limit, if its carbon can also become graphite with no barrier, which may be too easy, the precursor alone first goes on depositing at 450 °C in rev-vdW-DF2. Only bare C atoms and chains become graphite, so any other fragments can jam the face, and delay that by over 100 K.", "rev-vdW-DF2": 723.0, "r²SCAN+rVV10": 723.0, "optB88-vdW": 723.0}, {"member": "Cu(dmap)2", "note": "No temperature can be given in RPBE. Perhaps lower in rev-vdW-DF2, r²SCAN+rVV10 and optB88-vdW. Published ALD with this precursor runs at 80 to 175 °C, so any deposition by itself there, and the unlimited growth that follows from it, are probably false. As the precursor lands, a ligand already lets go of much of its hold on the metal, so its binding includes that, and its first barriers aren't those of the whole molecule. Whether a search finds such a form is partly chance, and can make similar precursors' binding differ by over 2 eV. The precursor's carbon has no sink in the model's main runs, so any that stays shuts the face, and limits the growth by assumption. A lack of deposition by the precursor alone, or a window's upper end, is therefore no sign that it's stable. In the other limit, if its carbon can also become graphite with no barrier, which may be too easy, the precursor alone first goes on depositing at 50 °C in rev-vdW-DF2. Only bare C atoms and chains become graphite, so any other fragments can jam the face, and delay that by over 100 K.", "rev-vdW-DF2": 323.0, "r²SCAN+rVV10": 323.0, "optB88-vdW": 323.0}, {"member": "Cu(hfac)(cod)", "note": "No temperature can be given in RPBE. Perhaps lower in rev-vdW-DF2, r²SCAN+rVV10 and optB88-vdW. As the precursor lands, a ligand already lets go of much of its hold on the metal, so its binding includes that, and its first barriers aren't those of the whole molecule. Whether a search finds such a form is partly chance, and can make similar precursors' binding differ by over 2 eV. The precursor's carbon has no sink in the model's main runs, so any that stays shuts the face, and limits the growth by assumption. A lack of deposition by the precursor alone, or a window's upper end, is therefore no sign that it's stable. In the other limit, if its carbon can also become graphite with no barrier, which may be too easy, the precursor alone first goes on depositing at 50 °C in rev-vdW-DF2. Only bare C atoms and chains become graphite, so any other fragments can jam the face, and delay that by over 100 K.", "rev-vdW-DF2": 323.0, "r²SCAN+rVV10": 323.0, "optB88-vdW": 323.0}, {"member": "Cu(hfac)(vtms)", "note": "No temperature can be given in rev-vdW-DF2, r²SCAN+rVV10, optB88-vdW and RPBE. The precursor's carbon has no sink in the model's main runs, so any that stays shuts the face, and limits the growth by assumption. A lack of deposition by the precursor alone, or a window's upper end, is therefore no sign that it's stable. In the other limit, if its carbon can also become graphite with no barrier, which may be too easy, the precursor alone still stops up to 650 °C in rev-vdW-DF2. Other residues, or fragments that don't reach bare C, can still shut the face, so that is no sign of stability either."}, {"member": "Cu(hfac)2", "note": "No temperature can be given in rev-vdW-DF2, r²SCAN+rVV10, optB88-vdW and RPBE. As the precursor lands, a ligand already lets go of much of its hold on the metal, so its binding includes that, and its first barriers aren't those of the whole molecule. Whether a search finds such a form is partly chance, and can make similar precursors' binding differ by over 2 eV. The precursor's carbon has no sink in the model's main runs, so any that stays shuts the face, and limits the growth by assumption. A lack of deposition by the precursor alone, or a window's upper end, is therefore no sign that it's stable. In the other limit, if its carbon can also become graphite with no barrier, which may be too easy, the precursor alone still stops up to 650 °C in rev-vdW-DF2. Other residues, or fragments that don't reach bare C, can still shut the face, so that is no sign of stability either."}, {"member": "[Cu(Me-amd)]2", "note": "As the precursor lands, a ligand already lets go of much of its hold on the metal, so its binding includes that, and its first barriers aren't those of the whole molecule. Whether a search finds such a form is partly chance, and can make similar precursors' binding differ by over 2 eV. The precursor's carbon has no sink in the model's main runs, so any that stays shuts the face, and limits the growth by assumption. A lack of deposition by the precursor alone, or a window's upper end, is therefore no sign that it's stable. In the other limit, if its carbon can also become graphite with no barrier, which may be too easy, the precursor alone first goes on depositing at 125 °C in rev-vdW-DF2. Only bare C atoms and chains become graphite, so any other fragments can jam the face, and delay that by over 100 K.", "rev-vdW-DF2": 398.0, "r²SCAN+rVV10": 348.0, "optB88-vdW": 398.0, "RPBE": 698.0}, {"member": "[Cu(iPr-amd)]2", "note": "No temperature can be given in RPBE. Perhaps lower in rev-vdW-DF2, r²SCAN+rVV10 and optB88-vdW. As the precursor lands, a ligand already lets go of much of its hold on the metal, so its binding includes that, and its first barriers aren't those of the whole molecule. Whether a search finds such a form is partly chance, and can make similar precursors' binding differ by over 2 eV. The precursor's carbon has no sink in the model's main runs, so any that stays shuts the face, and limits the growth by assumption. A lack of deposition by the precursor alone, or a window's upper end, is therefore no sign that it's stable. In the other limit, if its carbon can also become graphite with no barrier, which may be too easy, the precursor alone first goes on depositing at 50 °C in rev-vdW-DF2. Only bare C atoms and chains become graphite, so any other fragments can jam the face, and delay that by over 100 K.", "rev-vdW-DF2": 323.0, "r²SCAN+rVV10": 323.0, "optB88-vdW": 323.0}], "agreement": {"margin": 25.0, "all methods but RPBE": {"on_each_member's_sign": {"agree": 6, "disagree": 0}, "on_each_pair's_order": {"agree": 5, "disagree": 0, "too_close_to_tell": 10}}, "all methods": {"on_each_member's_sign": {"agree": 6, "disagree": 0}, "on_each_pair's_order": {"agree": 5, "disagree": 0, "too_close_to_tell": 10}}, "r²SCAN+rVV10 against rev-vdW-DF2": {"on_each_member's_sign": {"agree": 6, "disagree": 0}, "on_each_pair's_order": {"agree": 5, "disagree": 0, "too_close_to_tell": 10}, "mean_difference": -8.33, "mean_absolute_difference_as_percent_of_the_mean_size": 2.1, "mean_absolute_difference_in_changes_between_members_as_percent_of_their_mean_size": 11.2}, "optB88-vdW against rev-vdW-DF2": {"on_each_member's_sign": {"agree": 6, "disagree": 0}, "on_each_pair's_order": {"agree": 9, "disagree": 0, "too_close_to_tell": 6}, "mean_difference": 0.0, "mean_absolute_difference_as_percent_of_the_mean_size": 0.0, "mean_absolute_difference_in_changes_between_members_as_percent_of_their_mean_size": 0.0}}}, {"quantity": "the width of the film's window of self-limited growth up to 400 °C, in K (25 for each temperature in it)", "methods_and_checks": ["Our own mean-field simulations of thermal ALD on one face of the film, every 25 °C from 50 to 650 °C, with rate constants from plane-wave DFT: rev-vdW-DF2's structures and vibrations, and each functional's single points. Doses are 10 Pa of the precursor for 2 s and 100 Pa of each co-reactant for 10 s. optB88-vdW is close kin to rev-vdW-DF2, and RPBE has no dispersion, which can give a molecule a false barrier to landing. The model has only the film's own surface and buries free carbon only where a quantity says so, so it can miss the decomposition that ends a real window. It assumes that by-products never return, so that an uphill cycle can run, that a dose of Si or B limits itself, and that just one layer of a compound film can react in a cycle, and mixes freely. It also assumes that H and a co-reactant's own species don't crowd the precursor's, though in DFT's layers they do. Many windows rest on that, so a note gives rev-vdW-DF2's value with shared crowding where it differs. Each cycle has its own list of steps, whose choice can change a carbon-bearing precursor's growth hundreds of times, and decide whether there is any. A full layer can jam, since a step's products need their whole size in it, which can give a false lack of growth. Growth can be very sensitive to those sizes: making one residue 7% smaller cut one cycle's a hundredfold, and giving fragments that differ only in H their own sizes, in place of one, moved some onsets by over 200 K, in several functionals alike. Growth counts as the film's where it's near its composition, the precursor doesn't go on depositing with its residues, and no one foreign solid stays favoured, with over one atom a nm² of its foreign elements on the face, through all the doses (in unlimited growth, the precursor's) of the last cycle, or of most of the last ones where they swing. One usually is after some dose, so a real film may be impure. Growth doesn't count as self-limited where a longer dose of the precursor, or of a co-reactant with Al or Zn, was found to raise the deposit steeply, to several layers. All four functionals put every checked deposition from a halide, a carbonyl or RuO4 too far uphill, by about half of its enthalpy's mean size, so a lack of growth, or etching, may be false even where they agree. This model missed our pass mark against published processes (70% of each outcome right, and temperatures within 50 K, better than guessing their median and 75% in order). So did an earlier version, whose cases guided its changes. It ran at its own doses, on flat faces, and is fitted to no case, but wasn't built blind to any. Growth counted, self-limited or not, at any temperature that the paper tried, unless one foreign solid stayed favoured. The figures are rev-vdW-DF2's. Its new cases are too few for a pass. Of 6 processes that grew the metal, it grew it in 3, but all of those are just old cases with one more dose. In 6 that grew an oxide or a nitride, it grew no metal, but nothing else either. For 7 precursors, its temperatures of decomposition were a mean 219 K from the published ones (42% of the absolute temperature; +162 K with its sign), or 120 K (23%; +40 K) if their carbon can become graphite, against 85 K for guessing their median. Many of the published ones are only upper bounds, and one is disputed. On the old cases, which are no test of the changes, it grew the metal in 19 of the 24 that did (RPBE in 4, and rev-vdW-DF2 in 2 if every adsorbate crowds every other), and wrongly in 3 of the 11 that didn't. It was off by 78 K (16%; +58 K) in 18 lowest reported temperatures of growth, against 47 K for guessing, and by 267 K (50%; +255 K) in 8 of decomposition, or 126 K (24%; +37 K) with graphite, against 86 K. Temperatures outside 50 to 650 °C count as those ends, and without graphite 9 of the 15 precursors didn't decompose below 650 °C. Most of the processes that grew the metal burn the ligands of Ru, Rh or Ir, and none confirms the model's growth from a chloride, or of a silicide or an aluminide. The model also missed our pass mark on published processes for Co, Cu, Ni, Pt, W and four nitrides, with no silicide or aluminide among them. They were listed beforehand, but the model was then changed after runs on closely related cycles, and a few weren't calculated. In rev-vdW-DF2 it grew the metal in 13 of 15 that did (7 if every adsorbate crowds every other, and 4 in RPBE), though two of those were only a Cu precursor's own decomposition. The count stayed at 13 until more of nitrogen's steps were added, which made it 14, but that came after these results had been seen, so the gain is no test. It grew the metal in just 2 of 12 more that had been set aside as poorer tests. It grew a conducting nitride in 2 of 10 that did, and only from 450 °C. Of 28 that gave an oxide, another nitride or nothing, it wrongly grew the conductor in 11 (4 with that crowding), and nothing in 14. With O₂ or O₃ as the only co-reactant, all 12 processes of Co, Cu, Ni and W really gave oxides, but it gave the metal in 7. It was off by a mean 122 K (23% of the absolute temperature; +89 K with its sign) in 11 lowest reported temperatures of growth, most of all on the nitrides, against 79 K for guessing their median. In 11 temperatures of decomposition, many only bounds and none on Cu or Ni, it was off by 264 K (51%; +264 K), or 135 K (26%; +84 K) with graphite, against 66 K. Those figures count as 650 °C the 2 that didn't grow below that, and the 7 that didn't decompose (1 with graphite)."], "members": [{"member": "Cu(P(CH3)3)(acac)", "note": "The precursor's carbon has no sink in the model's main runs, so any that stays shuts the face, and limits the growth by assumption. A lack of deposition by the precursor alone, or a window's upper end, is therefore no sign that it's stable. In the other limit, if its carbon can also become graphite with no barrier, which may be too easy, the precursor alone first goes on depositing at 50 °C in rev-vdW-DF2. Only bare C atoms and chains become graphite, so any other fragments can jam the face, and delay that by over 100 K. Zn leaves as fast as its vapour pressure in the model allows at 100 °C in rev-vdW-DF2; 200 to 650 °C in r²SCAN+rVV10. That rate is an upper bound, and the pressure can be several powers of ten off, so any etching, onset or end of growth there is unsure. At 400 °C in rev-vdW-DF2 growth counts as unlimited only because it's over 30 atoms a nm². It may be saturated, since one layer of Zn can reduce about 45 of a monohalide. Growth counts as self-limited at 450 to 625 °C in rev-vdW-DF2; 500 to 600 °C in optB88-vdW, though it's unlimited at a lower temperature. Only thresholds tell the two apart, so it may still rise in step with the dose.", "rev-vdW-DF2": 0.0, "r²SCAN+rVV10": 0.0, "optB88-vdW": 0.0, "RPBE": 0.0}, {"member": "Cu(acac)2", "note": "At 200 °C rev-vdW-DF2 favours solid ZnO after Cu(acac)2, by 0.36 eV an atom; and Cu5Zn8 after Zn(C2H5)2, by 0.05 eV an atom. The model keeps such atoms on top, for another dose to remove, so a real film may be less pure, or that solid. As the precursor lands, a ligand already lets go of much of its hold on the metal, so its binding includes that, and its first barriers aren't those of the whole molecule. Whether a search finds such a form is partly chance, and can make similar precursors' binding differ by over 2 eV. The precursor's carbon has no sink in the model's main runs, so any that stays shuts the face, and limits the growth by assumption. A lack of deposition by the precursor alone, or a window's upper end, is therefore no sign that it's stable. In the other limit, if its carbon can also become graphite with no barrier, which may be too easy, the precursor alone first goes on depositing at 450 °C in rev-vdW-DF2. Only bare C atoms and chains become graphite, so any other fragments can jam the face, and delay that by over 100 K. Zn leaves as fast as its vapour pressure in the model allows at 100 °C in rev-vdW-DF2; 200 to 650 °C in r²SCAN+rVV10. That rate is an upper bound, and the pressure can be several powers of ten off, so any etching, onset or end of growth there is unsure. Such swings need the model's uniform layer, and may not be real.", "rev-vdW-DF2": 225.0, "r²SCAN+rVV10": 0.0, "optB88-vdW": 225.0, "RPBE": 0.0}, {"member": "Cu(dmap)2", "note": "Published ALD with this precursor runs at 80 to 175 °C, so any deposition by itself there, and the unlimited growth that follows from it, are probably false. As the precursor lands, a ligand already lets go of much of its hold on the metal, so its binding includes that, and its first barriers aren't those of the whole molecule. Whether a search finds such a form is partly chance, and can make similar precursors' binding differ by over 2 eV. The precursor's carbon has no sink in the model's main runs, so any that stays shuts the face, and limits the growth by assumption. A lack of deposition by the precursor alone, or a window's upper end, is therefore no sign that it's stable. In the other limit, if its carbon can also become graphite with no barrier, which may be too easy, the precursor alone first goes on depositing at 50 °C in rev-vdW-DF2. Only bare C atoms and chains become graphite, so any other fragments can jam the face, and delay that by over 100 K. Zn leaves as fast as its vapour pressure in the model allows at 75 to 100 °C in rev-vdW-DF2; 200 to 650 °C in r²SCAN+rVV10. That rate is an upper bound, and the pressure can be several powers of ten off, so any etching, onset or end of growth there is unsure.", "rev-vdW-DF2": 0.0, "r²SCAN+rVV10": 0.0, "optB88-vdW": 0.0, "RPBE": 0.0}, {"member": "Cu(hfac)(cod)", "note": "With shared crowding, 125 K. As the precursor lands, a ligand already lets go of much of its hold on the metal, so its binding includes that, and its first barriers aren't those of the whole molecule. Whether a search finds such a form is partly chance, and can make similar precursors' binding differ by over 2 eV. The precursor's carbon has no sink in the model's main runs, so any that stays shuts the face, and limits the growth by assumption. A lack of deposition by the precursor alone, or a window's upper end, is therefore no sign that it's stable. In the other limit, if its carbon can also become graphite with no barrier, which may be too easy, the precursor alone first goes on depositing at 50 °C in rev-vdW-DF2. Only bare C atoms and chains become graphite, so any other fragments can jam the face, and delay that by over 100 K. Zn leaves as fast as its vapour pressure in the model allows at 100 °C in rev-vdW-DF2; 200 to 650 °C in r²SCAN+rVV10. That rate is an upper bound, and the pressure can be several powers of ten off, so any etching, onset or end of growth there is unsure. At 200 to 250 °C in rev-vdW-DF2; 325 °C in optB88-vdW growth counts as unlimited only because it's over 30 atoms a nm². It may be saturated, since one layer of Zn can reduce about 45 of a monohalide. Only thresholds tell the two apart, so it may still rise in step with the dose.", "rev-vdW-DF2": 0.0, "r²SCAN+rVV10": 0.0, "optB88-vdW": 0.0, "RPBE": 0.0}, {"member": "Cu(hfac)(vtms)", "note": "With shared crowding, 200 K. At 75 °C rev-vdW-DF2 favours solid ZnF2 after Cu(hfac)(vtms), by 0.32 eV an atom; and Cu5Zn8 after Zn(C2H5)2, by 0.09 eV an atom. The model keeps such atoms on top, for another dose to remove, so a real film may be less pure, or that solid. The precursor's carbon has no sink in the model's main runs, so any that stays shuts the face, and limits the growth by assumption. A lack of deposition by the precursor alone, or a window's upper end, is therefore no sign that it's stable. In the other limit, if its carbon can also become graphite with no barrier, which may be too easy, the precursor alone still stops up to 650 °C in rev-vdW-DF2. Other residues, or fragments that don't reach bare C, can still shut the face, so that is no sign of stability either. Zn leaves as fast as its vapour pressure in the model allows at 100 °C in rev-vdW-DF2; 200 to 650 °C in r²SCAN+rVV10. That rate is an upper bound, and the pressure can be several powers of ten off, so any etching, onset or end of growth there is unsure.", "r²SCAN+rVV10": 0.0, "RPBE": 0.0}, {"member": "Cu(hfac)2", "note": "With shared crowding, 225 K. At 75 °C rev-vdW-DF2 favours solid ZnF2 after Cu(hfac)2, by 0.40 eV an atom; and Cu5Zn8 after Zn(C2H5)2, by 0.07 eV an atom. The model keeps such atoms on top, for another dose to remove, so a real film may be less pure, or that solid. As the precursor lands, a ligand already lets go of much of its hold on the metal, so its binding includes that, and its first barriers aren't those of the whole molecule. Whether a search finds such a form is partly chance, and can make similar precursors' binding differ by over 2 eV. The precursor's carbon has no sink in the model's main runs, so any that stays shuts the face, and limits the growth by assumption. A lack of deposition by the precursor alone, or a window's upper end, is therefore no sign that it's stable. In the other limit, if its carbon can also become graphite with no barrier, which may be too easy, the precursor alone still stops up to 650 °C in rev-vdW-DF2. Other residues, or fragments that don't reach bare C, can still shut the face, so that is no sign of stability either. Zn leaves as fast as its vapour pressure in the model allows at 100 °C in rev-vdW-DF2; 200 to 650 °C in r²SCAN+rVV10. That rate is an upper bound, and the pressure can be several powers of ten off, so any etching, onset or end of growth there is unsure.", "r²SCAN+rVV10": 0.0, "optB88-vdW": 25.0, "RPBE": 0.0}, {"member": "[Cu(Me-amd)]2", "note": "With shared crowding, 25 K. At 100 °C rev-vdW-DF2 favours solid Cu5Zn8 after Zn(C2H5)2, by 0.09 eV an atom. The model keeps such atoms on top, for another dose to remove, so a real film may be less pure, or that solid. As the precursor lands, a ligand already lets go of much of its hold on the metal, so its binding includes that, and its first barriers aren't those of the whole molecule. Whether a search finds such a form is partly chance, and can make similar precursors' binding differ by over 2 eV. The precursor's carbon has no sink in the model's main runs, so any that stays shuts the face, and limits the growth by assumption. A lack of deposition by the precursor alone, or a window's upper end, is therefore no sign that it's stable. In the other limit, if its carbon can also become graphite with no barrier, which may be too easy, the precursor alone first goes on depositing at 125 °C in rev-vdW-DF2. Only bare C atoms and chains become graphite, so any other fragments can jam the face, and delay that by over 100 K. Zn leaves as fast as its vapour pressure in the model allows at 100 °C in rev-vdW-DF2; 200 to 650 °C in r²SCAN+rVV10. That rate is an upper bound, and the pressure can be several powers of ten off, so any etching, onset or end of growth there is unsure.", "rev-vdW-DF2": 75.0, "r²SCAN+rVV10": 25.0, "optB88-vdW": 100.0, "RPBE": 0.0}, {"member": "[Cu(iPr-amd)]2", "note": "With shared crowding, 0 K. At 75 °C rev-vdW-DF2 favours solid Cu5Zn8 after Zn(C2H5)2, by 0.09 eV an atom. The model keeps such atoms on top, for another dose to remove, so a real film may be less pure, or that solid. As the precursor lands, a ligand already lets go of much of its hold on the metal, so its binding includes that, and its first barriers aren't those of the whole molecule. Whether a search finds such a form is partly chance, and can make similar precursors' binding differ by over 2 eV. The precursor's carbon has no sink in the model's main runs, so any that stays shuts the face, and limits the growth by assumption. A lack of deposition by the precursor alone, or a window's upper end, is therefore no sign that it's stable. In the other limit, if its carbon can also become graphite with no barrier, which may be too easy, the precursor alone first goes on depositing at 50 °C in rev-vdW-DF2. Only bare C atoms and chains become graphite, so any other fragments can jam the face, and delay that by over 100 K. Zn leaves as fast as its vapour pressure in the model allows at 50 to 100 °C in rev-vdW-DF2; 200 to 650 °C in r²SCAN+rVV10. That rate is an upper bound, and the pressure can be several powers of ten off, so any etching, onset or end of growth there is unsure.", "rev-vdW-DF2": 25.0, "r²SCAN+rVV10": 0.0, "RPBE": 0.0}, {"member": "[CuCl]3", "note": "The model keeps such atoms on top, for another dose to remove, so a real film may be less pure, or that solid. For this halide the functionals may err downhill. rev-vdW-DF2's enthalpy of 1/4 [CuCl]4(g) → Cu(s) + 1/2 Cl2(g) at 25 °C is 0.72 eV, 28% under ωB97M-V's 1.00 (which uses the metal's measured sublimation), and optB88-vdW's is near it. So their growth, above all by the precursor alone, may be false or begin too cold. Zn or ZnCl2 leaves as fast as its vapour pressure in the model allows at 75 to 125 °C in rev-vdW-DF2; 150 to 650 °C in r²SCAN+rVV10; 100 to 150 °C in optB88-vdW. That rate is an upper bound, and the pressure can be several powers of ten off, so any etching, onset or end of growth there is unsure. In rev-vdW-DF2 CuCl's dose is over 10,000 times its vapour pressure at 50 °C, so it would probably just condense there. The model doesn't let it, so any growth there may be false. At 125 to 175 °C in rev-vdW-DF2 growth counts as unlimited only because it's over 30 atoms a nm². It may be saturated, since one layer of Zn can reduce about 45 of a monohalide. Growth counts as self-limited at 200 to 575 °C in rev-vdW-DF2, though it's unlimited at a lower temperature. Only thresholds tell the two apart, so it may still rise in step with the dose.", "r²SCAN+rVV10": 0.0, "optB88-vdW": 375.0, "RPBE": 350.0}, {"member": "[CuI]3", "note": "With shared crowding, 250 K. At 250 °C rev-vdW-DF2 favours solid CuZn after Zn(C2H5)2, by 0.04 eV an atom. The model keeps such atoms on top, for another dose to remove, so a real film may be less pure, or that solid. For this halide the functionals may err downhill. rev-vdW-DF2's enthalpy of 1/4 [CuI]4(g) → Cu(s) + 1/2 I2(g) at 25 °C is 0.16 eV, 62% under ωB97M-V's 0.42 (which uses the metal's measured sublimation), and optB88-vdW's is near it. So their growth, above all by the precursor alone, may be false or begin too cold. Zn or ZnI2 leaves as fast as its vapour pressure in the model allows at 100 to 650 °C in r²SCAN+rVV10; 100 to 150 °C in optB88-vdW. That rate is an upper bound, and the pressure can be several powers of ten off, so any etching, onset or end of growth there is unsure. In rev-vdW-DF2 CuI's dose is over 10,000 times its vapour pressure at 50 to 175 °C, so it would probably just condense there. The model doesn't let it, so any growth there may be false. At 125 to 175 °C in rev-vdW-DF2; 150 °C in optB88-vdW growth counts as unlimited only because it's over 30 atoms a nm². It may be saturated, since one layer of Zn can reduce about 45 of a monohalide. Growth counts as self-limited at 200 to 375 °C in rev-vdW-DF2; 175 to 350 °C in optB88-vdW, though it's unlimited at a lower temperature. Only thresholds tell the two apart, so it may still rise in step with the dose.", "r²SCAN+rVV10": 25.0}]}]}